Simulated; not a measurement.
{"formula": "CaAuAs", "space_group": "P6_3/mmc", "property": "Seebeck coefficient against doping and temperature", "of": {"carriers": "holes"}, "method": {"name": "Boltzmann equation at a constant relaxation time, on r²SCAN's bands with spin–orbit coupling", "program": "The DFT code and BoltzTraP2 26.3.1", "known_error": "In our tests on six undoped semimetals at 300 K, it had the wrong sign in four, and missed the measured coefficients by 9 to 177 μV/K. In later tests with the DFT code on ScAs and WSi₂, whose bands overlap by over 1 eV, it had the right signs, and missed their small coefficients by up to 7 μV/K. Our only test on a doped crystal whose bands overlap by over 0.1 eV in r²SCAN was Cu₃SbSe₄, which is really a semiconductor, and there it missed measured coefficients by up to 340 μV/K."}, "notes": ["BoltzTraP2 interpolated the bands from 395 k-points that symmetry leaves distinct, and misses further points near the edges by about 3 meV.", "Each mass is that of one parabolic band with as many holes and the same conductivity or Seebeck coefficient. Those are of the holes alone, and count the undoped crystal's own among them.", "The values without an axis are for grains of all orientations side by side.", "While one sign of carrier conducts, the coefficient depends on how the relaxation time changes with energy, and not on its length. The second set of values has scattering in proportion to the density of states, which in doped crystals missed measurements by more, nearly always falling short, and sometimes had the wrong sign. Among undoped semimetals it had the measured sign in CoSi, NbP, NbAs, TaAs and ScAs, but on r²SCAN's bands not in Fe₂VAl.", "Doping only moves the Fermi level in the static crystal's bands, which is crude at 10²¹ per cm³. Phonon drag and polarons are left out, and whether the crystal can be so doped or so heated isn't calculated."], "caution": "Some of these results are doubtful; see the notes after them.", "values": {"net_doping_per_cm3": [1e+18, 1e+19, 1e+20, 1e+21], "seebeck_coefficient_microvolt_per_K": {"300 K": [30, 30, 21, 14], "600 K": [17, 20, 29, 29], "900 K": [6, 8, 24, 44]}, "seebeck_coefficient_with_scattering_by_density_of_states_microvolt_per_K": {"300 K": [10, 12, 12, -3], "600 K": [3, 5, 11, -4], "900 K": [3, 4, 8, -3]}, "seebeck_coefficient_by_axis_microvolt_per_K": {"a": {"300 K": [30, 30, 20, 15], "600 K": [17, 19, 29, 30], "900 K": [6, 8, 23, 45]}, "c": {"300 K": [14, 16, 25, 9], "600 K": [26, 27, 34, 14], "900 K": [14, 16, 28, 15]}}, "conductivity_over_relaxation_time_1e18_per_ohm_m_s": {"300 K": [26, 26, 33, 62], "600 K": [28, 28, 33, 63], "900 K": [32, 32, 34, 65]}, "conductivity_over_relaxation_time_by_axis_1e18_per_ohm_m_s": {"a": {"300 K": [36, 38, 48, 90], "600 K": [40, 41, 47, 92], "900 K": [45, 46, 49, 94]}, "c": {"300 K": [3.6, 3.6, 4.4, 7.0], "600 K": [3.8, 3.9, 4.5, 7.0], "900 K": [4.2, 4.2, 4.6, 6.9]}}, "undoped_seebeck_coefficient_microvolt_per_K": {"300 K": 29, "600 K": 17, "900 K": 6}, "undoped_seebeck_coefficient_with_scattering_by_density_of_states_microvolt_per_K": {"300 K": 10, "600 K": 3, "900 K": 3}, "undoped_seebeck_coefficient_by_axis_microvolt_per_K": {"a": {"300 K": 30, "600 K": 17, "900 K": 5}, "c": {"300 K": 14, "600 K": 26, "900 K": 14}}, "undoped_conductivity_over_relaxation_time_1e18_per_ohm_m_s": {"300 K": 25, "600 K": 28, "900 K": 32}, "undoped_conductivity_over_relaxation_time_by_axis_1e18_per_ohm_m_s": {"a": {"300 K": 36, "600 K": 40, "900 K": 45}, "c": {"300 K": 3.6, "600 K": 3.8, "900 K": 4.2}}, "undoped_carriers_of_each_sign_per_cm3": {"300 K": 4.5e+19, "600 K": 6.2e+19, "900 K": 9.2e+19}, "fermi_level_below_the_valence_band_top_eV": {"300 K": [0.06, 0.07, 0.13, 0.58], "600 K": [0.06, 0.06, 0.13, 0.57], "900 K": [0.06, 0.07, 0.12, 0.56]}, "conductivity_mass_in_electron_masses": {"300 K": [0.084, 0.086, 0.12, 0.45], "600 K": [0.11, 0.12, 0.14, 0.44], "900 K": [0.15, 0.15, 0.17, 0.44]}, "seebeck_mass_in_electron_masses": {"300 K": [0.43, 0.42, 0.32, 0.48], "600 K": [0.38, 0.38, 0.33, 0.49], "900 K": [0.35, 0.35, 0.33, 0.5]}, "highest_power_factor_over_relaxation_time_1e10_W_per_m_K2_s": {"300 K": 2.3, "600 K": 5.4, "900 K": 12}, "doping_at_that_power_factor_per_cm3": {"300 K": 1e+19, "600 K": 1e+21, "900 K": 1e+21}, "seebeck_coefficient_at_that_power_factor_microvolt_per_K": {"300 K": 30, "600 K": 29, "900 K": 44}, "overlap_of_these_bands_eV": 0.29}, "structure": {"cell": {"a": 4.411, "c": 7.966}, "sites": [["Ca", "2a", 0, 0, 0], ["Au", "2c", "1/3", "2/3", 0.25], ["As", "2d", "1/3", "2/3", 0.75]], "relaxed_in": "r²SCAN", "starting_structure": "a calculated one from the Materials Project"}, "ground_state": {"method": "r²SCAN", "program": "dft", "energy_above_hull_meV_per_atom": 0, "magnetic_order": "none"}, "notes_on_the_results": {"notes": ["The undoped crystal's own electrons and holes change the coefficient by 10 μV/K or more up to 10²⁰ per cm³ at 300 K, up to 10²⁰ at 600 K and up to 10²⁰ at 900 K, and the second set's often at heavier doping and lower temperature too. Those values hang on the overlap, and on giving electrons and holes the same relaxation time. r²SCAN can close a real gap.", "The bands have an overlap of 0.29 eV, against an overlap of 0.34 eV without spin–orbit coupling. A narrow gap or an overlap can change much with the method, and these results with it.", "Within 0.3 eV of their top, the valence bands have maxima at a point near k = (0.04, 0.03, 0) (6 valleys). Here k is in the reciprocal axes of the conventional cell. Valleys with a barrier of under 15 meV between them count as one.", "If the real crystal has a gap, even HSE06 may leave it too narrow or closed, since the structure was relaxed without one, which can move the bonds that set it.", "The undoped values hang on the overlap, and the coefficient above all on the assumption that electrons and holes have the same relaxation time.", "The highest power factor is sought among the dopings of 10¹⁷ to 10²¹ per cm³ that give the coefficient the carriers' own sign, and leave the Fermi level within 0.5 eV of the overlap. At 600 and 900 K it is still rising at one of those limits. At 300, 600 and 900 K its coefficient is under 100 μV/K in size, so the carriers' own conduction of heat would leave a poor thermoelectric."]}, "run_times": {"this_property": ["r²SCAN+SOC single point with band energies, 4 runs (6 atoms, 600 k-points): from 11 s (bands at 36 k-points) to 35 s (bands at 243 k-points) on 16 vCPUs (AMD EPYC), summing to 77 s.", "BoltzTraP2, band interpolation and Boltzmann transport (6 atoms, 6 bands, 395 irreducible k-points): 22 s on 4 vCPUs (Intel Xeon).", "BoltzTraP2, band interpolation and search for valleys (6 atoms, 6 bands, 395 irreducible k-points): 19 s on 4 vCPUs (Intel Xeon).", "Together these used 23 vCPU-minutes."]}}